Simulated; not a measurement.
{"formula": "Ba2PdPt3Sb4", "space_group": "P-4m2", "property": "optical response and colour of a metal", "method": {"name": "r²SCAN", "program": "dft", "known_error": "In our tests on 21 metals, its reflectance near 633 nm missed the measured one by 4 percentage points in the median, but by 19 to 28 in copper, TiN and AuAl₂, and in an earlier test by 38 in VN."}, "notes": ["The spectrum is that of independent particles, without local fields or spin–orbit coupling. The free electrons' damping isn't calculated, but taken as 0.1 eV. The transitions between bands are smeared by 0.1 eV, and their lifetimes, which would smooth peaks and dips, are left out.", "A reflectance is a flat surface's at normal incidence, and the colour is that of its mirror reflection in daylight. They and ε are means over polarisations. The film is free-standing and has that mean ε, and the sunlight is AM1.5G. The sphere is far smaller than the wavelength, and a value for a range is a mean over photon energy.", "The lowest plasmon is taken as the first energy at which ε₁ rises through zero with an ε₂ under 2, or under 5 if that zero is sharp. The strongest peak of energy loss can lie far higher. Over 8 eV ε₁ often grazes zero, so the plasmon can be many eV wide, and another zero could have counted. Its energy hasn't been tested against measurement."], "values": {"unscreened_plasma_energy_of_free_electrons_eV": 4.11, "least_unscreened_plasma_energy_over_polarisations_eV": 2.42, "polarisation_of_plasmon_and_onset": "across c", "lowest_plasmon_eV": 12.12, "interband_onset_eV": null, "reflectance_percent": {"450 nm": 37, "550 nm": 40, "633 nm": 48, "650 nm": 50}, "permittivity_at_633_nm": {"ε1": -2.4, "ε2": 9.2}, "interband_ε2": {"0.5 eV": 45, "0.75 eV": 29, "1 eV": 26, "1.25 eV": 22, "1.5 eV": 15, "2 eV": 8.8, "3 eV": 8.4, "5 eV": 7.8}, "plasmonic_quality_−ε1/ε2_at_633_nm": 0.26, "colour_CIELAB": {"L*": 70, "a*": 5, "b*": 5, "C*": 7}, "sunlight_absorbed_by_an_opaque_piece_percent": 45, "daylight_through_a_10_nm_film_percent": 44, "width_of_hyperbolic_range_eV": 0.0, "absorption_of_a_small_sphere_in_water_um2_per_um3": {"400 to 700 nm": 23, "700 to 1350 nm": 7.9}, "mean_interband_ε2_from_800_to_2500_nm": 25}, "structure": {"cell": {"a": 4.788, "c": 10.625}, "sites": [["Ba", "2g", 0, 0.5, 0.2444], ["Pd", "1a", 0, 0, 0], ["Pt", "1b", 0.5, 0.5, 0], ["Pt", "2g", 0, 0.5, 0.6187], ["Sb", "1c", 0.5, 0.5, 0.5], ["Sb", "1d", 0, 0, 0.5], ["Sb", "2g", 0, 0.5, 0.8758]], "relaxed_in": "r²SCAN", "starting_structure": "a calculated one from the Alexandria database"}, "ground_state": {"method": "r²SCAN", "program": "dft", "energy_above_hull_meV_per_atom": 0, "magnetic_order": "none"}, "notes_on_the_results": {"notes": ["The free electrons' plasma energy is 4.11 eV (4.7 across c and 2.4 along c). The plasmon is given for light polarised across c, where the crystal conducts best. That polarisation's ε₁ first rises through zero at 2.12 eV, but with an ε₂ of 10 that is too damped to count as a plasmon. The lowest zero that is sharp, or has little loss, is the plasmon at 12.12 eV.", "Up to 8 eV, the mean ε₂ of the transitions between bands has a local peak of 8.1 at 5.3 eV. For light polarised across c, the ε₂ of the transitions between bands is already over 1 at 0.3 eV, the lowest energy that is looked at, so no onset is given. A clear window, in which it stays under 1 just above the plasmon, is looked for only where the plasmon lies under 5 eV.", "At 633 nm, by axis, ε is −1.2 + 9.7i across c and −4.8 + 8.2i along c. Depending on the polarisation, it reflects 45% across c and 55% along c, a contrast of 10 points.", "The absorption of a small sphere of it in water has no strong, clear peak between 0.5 and 5 eV. The sphere's plasmon needs ε₁ near −3.5 and a small ε₂.", "From 6.26 eV to 7.12 eV, ε₁ is negative for one polarisation and positive for another, and that is the widest of several such stretches. But to count as hyperbolic it has to be larger in size than ε₂ in both, and no such range is 0.05 eV wide. Within that stretch it comes nearest at 6.76 eV, where ε is −1.1 + 5.8i across c and 1.3 + 5.7i along c."]}, "run_times": {"this_property": ["r²SCAN single point with independent-particle optics (10 atoms, 256 k-points, 128-point k-mesh for the optics, 176 bands, k·p interpolation between the k-points): 2.5 min on 4 vCPUs (AMD EPYC)."]}}